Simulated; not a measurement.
{"property": "adsorption energy", "adsorbate": "B2H6", "adsorbate_name": "diborane", "adsorbate_formula": "H6B2", "surface": "bare θ-TaN(0001), ending in Ta", "definition": "The energy of the slab with one adsorbate, less those of the relaxed clean slab and the free adsorbate, so that a negative one means binding. It has no zero-point, thermal or spin–orbit term.", "method": "Plane-wave PAW DFT, with a dipole correction and Gaussian smearing of 0.2 eV, extrapolated to none. r²SCAN+rVV10 relaxed the slabs at a cutoff of 570 eV with a shifted 2×2 mesh, and their energies are single points with a shifted 3×3 mesh. rev-vdW-DF2, vdW-DF2 and RPBE each relaxed the lowest structure and its references again, with no search of its own (so a looser form may be lower in it) and with the slab scaled to its own lattice, at 510 eV (570 for vdW-DF2). The free adsorbate is in a box, at Γ with 0.01 eV of smearing. The DFT code's cutoffs are the middle of a smooth edge, and its single points have its search for lower electronic states. The slab's runs have no spin.", "slab": "The slab was cut from the bulk crystal, with 7 atomic layers, and Ta outermost on both sides. The lowest 3 are held at the bulk's places. Its cell has 48 Ta and 36 N, and one adsorbate on one side, which is 1.12 per nm².", "search": "The learned potential PET-MAD with D3 and another learned potential proposed poses from 240 starts and 48 further moves. DFT took a few steps in 14 trials, and went on to relax 9. The search was for the whole molecule, and didn't look for its reactions, whose products may lie much lower. Starts were put in contact, so a barrier may lie between the gas and a structure here.", "known_errors": "Against 5 measured energies of small molecules on RuO₂, IrO₂ and TiN, r²SCAN+rVV10 failed our check. It missed them by 0.47 eV on average (41% of their mean), mostly binding too strongly. The other methods' errors in the energies were 31% in rev-vdW-DF2, 17% in vdW-DF2 and 36% in RPBE. None of those adsorbates split or took the slab's atoms. Against the RPA on its own structures, on Cu, Ru, Mo and TiN, r²SCAN+rVV10 bound molecules more strongly by 0.42 eV on average (44%, in 38 cases), and atoms and radicals by 0.45 eV (12%, in 17). rev-vdW-DF2 did so by 21% and 13%. In 70 random cases, two searches that were at least as thorough as this one differed by over 0.05 eV in five (by up to 1.2 eV, or about 50%), and in a sixth only one of them found a minimum with the molecule whole. So a lower structure is missed in a few per cent or more. In 25 cases, 1.3 to 2 times the area moved the energy by 0.02 eV on average (1%), and 0.19 at most. On ten metallic faces two more held layers moved CO's and O's energies by 0.06 eV on average (2%), and by 0.13 at most.", "notes": ["θ-TaN has the structure of WC, and isn't the usual hexagonal phase, ε. Barrier films are mostly cubic or amorphous.", "The energies here count from a higher, metastable form."], "outcome": "No start stayed whole when DFT relaxed it, even one that began with no bond to the surface, so there is no value for the whole adsorbate. The rest is for the lowest product of those starts or of the same at other sites, which needn't be the lowest that there is.", "energy_of_that_product_eV": {"r²SCAN+rVV10": -6.95, "rev-vdW-DF2": -6.12, "vdW-DF2": -4.66, "RPBE": -5.24}, "agreement": "The 4 functionals agree on the sign. They span 2.29 eV, or 33% of r²SCAN+rVV10's value.", "in_r²SCAN+rVV10": {"geometry": {"about": "A bond here is a distance within 0.4 Å of the sum of two covalent radii, or 0.3 Å with H.", "binding": "It is split into BH (bonded to the surface's Ta), 3 × H (bonded to the surface's Ta) and BH2 (bonded to the surface's Ta). Within the adsorbate 5 B–H bonds opened.", "bonds_to_the_surface": {"adsorbate B (which had bonds to 4 H) to surface Ta (which had 3 N among its neighbours)": {"ang": [2.15, 2.32, 2.33, 2.34, 2.41], "bond_index_ICOBI": [0.76, 0.43, 0.52, 0.43, 0.42]}, "adsorbate H (which had bonds to 1 B) to surface Ta (which had 3 N among its neighbours)": {"ang": [1.94, 1.99, 2.02, 2.02, 2.03, 2.12, 2.22], "bond_index_ICOBI": [0.3, 0.27, 0.26, 0.27, 0.25, 0.19, 0.12]}, "adsorbate H (which had bonds to 2 B) to surface Ta (which had 3 N among its neighbours)": {"ang": [2.01, 2.02, 2.03, 2.07], "bond_index_ICOBI": [0.26, 0.28, 0.24, 0.17]}}, "height_of_its_lowest_B_over_the_outermost_Ta_ang": 1.63, "its_most_changed_bonds_free_and_adsorbed_ang": {"B–H": [[1.188, 1.246], [1.313, 1.261], [1.188, 1.215]]}, "largest_move_in_the_slab_but_for_H_ang": {"Ta": 0.06}, "shortest_distance_to_its_periodic_images_ang": 4.89}, "rVV10's_term_within_the_whole_eV": -0.4, "bader_charges_e": {"net_on_the_adsorbate's_atoms": -3.15, "at_its_closest_bonds_before_and_after": {"adsorbate B (which had bonds to 4 H)": [1.89, -0.14], "adsorbate H (which had bonds to 2 B)": [-0.67, -0.56], "adsorbate H (which had bonds to 1 B)": [-0.61, -0.53], "surface Ta (which had 3 N among its neighbours)": [0.79, 1.43]}}, "dipole_of_the_free_adsorbate_debye": 0.0, "work_function_clean_and_covered_eV": [5.23, 4.94], "d_band_centre_of_the_clean_site_from_the_fermi_level_eV": {"Ta": 1.42}, "other_relaxed_structures": [{"binding": "It is split into BH2 (bonded to the surface's Ta), 3 × H (bonded to the surface's Ta) and BH (bonded to the surface's Ta). Within the adsorbate 5 B–H bonds opened.", "energy_from_the_same_zero_eV": -6.91}], "structure": {"about": "In Å, from the slab's nearest atom, with z along the outward normal.", "cell_ang": [[10.15, 0.0, 0.0], [-5.075, 8.79, 0.0], [0.0, 0.0, 30.0]], "adsorbate": ["B -3.89 0.42 1.65", "H -1.60 -0.09 1.10", "H -3.08 -1.52 2.05", "H -3.07 0.97 2.35", "B -4.26 -1.33 1.66", "H -5.01 -2.19 2.17", "H -1.70 -2.97 1.09", "H -6.85 -0.02 1.08"], "nearest_atoms_of_the_slab": ["Ta 0.00 0.00 0.00", "Ta -2.57 -1.47 0.05", "Ta -0.01 -2.95 0.01", "Ta -7.68 1.48 0.01", "Ta -5.16 -0.01 -0.03", "Ta -7.70 -1.51 0.00", "Ta -2.59 -4.44 0.01", "Ta -2.56 1.48 0.05", "Ta -5.13 -2.93 0.08", "N -1.74 -2.93 -1.43", "N -1.74 0.01 -1.43", "N -6.84 0.00 -1.47", "N -4.27 -1.47 -1.42", "Ta -5.13 2.94 0.03", "N -4.27 1.46 -1.43", "Ta -0.03 2.93 0.02", "N 0.81 -1.48 -1.45", "N 0.80 1.47 -1.45", "N 0.80 -4.40 -1.44", "N -1.74 -5.86 -1.44", "N -6.81 -2.94 -1.44", "N -4.28 -4.40 -1.44"]}}, "as_the_other_functionals_relaxed_it": {"rev-vdW-DF2": {"lattice_longer_by_percent": 0.3, "bond_from_its_B_to_Ta_ang": 2.15}, "vdW-DF2": {"lattice_longer_by_percent": 2.7, "bond_from_its_B_to_Ta_ang": 2.18}, "RPBE": {"lattice_longer_by_percent": 1.2, "bond_from_its_B_to_Ta_ang": 2.17}}, "orbital_levels_from_the_vacuum_eV": {"about": "An empty level within 1.2 eV of the vacuum is left out.", "r²SCAN+rVV10": {"free_adsorbate": {"highest_filled": -8.14, "lowest_empty": -1.6}}}, "runs_below": "They are those on the slab with its adsorbate, and any that ran out of memory. The references' had like inputs, and are left out with their warnings. The first steps were stopped after six on purpose, which the DFT code can call a failure.", "run_times": ["relaxations with a learned potential, and not DFT (92 atoms): 34 s on one shared H100.", "search for poses with the learned potential PET-MAD-S 1.6.0 and D3 (92 atoms): 1,174 s on 16 vCPUs (AMD EPYC).", "r²SCAN+rVV10 first steps from several poses in the DFT code, 4 runs (92 atoms): 783 to 1,869 s each on 8 vCPUs (AMD EPYC, Intel Xeon).", "r²SCAN+rVV10 relaxation, 8 runs (92 atoms): 248 to 3,771 s each on 8 vCPUs (AMD EPYC, Intel Xeon).", "run in the DFT code that needed more memory, 2 runs: 762 to 1,594 s each on 8 vCPUs (AMD EPYC, Intel Xeon).", "r²SCAN+rVV10 single point (92 atoms): 914 s on 16 vCPUs (Intel Xeon).", "r²SCAN+rVV10 single point (92 atoms): 912 s on 8 vCPUs (AMD EPYC).", "rev-vdW-DF2 relaxation (92 atoms): 224 s on 8 vCPUs (AMD EPYC).", "rev-vdW-DF2 single point (92 atoms): 178 s on 8 vCPUs (Intel Xeon).", "vdW-DF2 relaxation (92 atoms): 432 s on 8 vCPUs (AMD EPYC).", "vdW-DF2 single point (92 atoms): 339 s on 8 vCPUs (Intel Xeon).", "RPBE relaxation (92 atoms): 250 s on 8 vCPUs (AMD EPYC).", "RPBE single point (92 atoms): 242 s on 8 vCPUs (Intel Xeon)."]}